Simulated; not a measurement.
{"formula": "Hf5Ru6Sb", "space_group": "Immm", "property": "optical response and colour of a metal", "method": {"name": "r²SCAN", "program": "dft", "known_error": "In our tests on 21 metals, its reflectance near 633 nm missed the measured one by 4 percentage points in the median, but by 19 to 28 in copper, TiN and AuAl₂, and in an earlier test by 38 in VN."}, "notes": ["The spectrum is that of independent particles, without local fields or spin–orbit coupling. The free electrons' damping isn't calculated, but taken as 0.1 eV. The transitions between bands are smeared by 0.1 eV, and their lifetimes, which would smooth peaks and dips, are left out.", "A reflectance is a flat surface's at normal incidence, and the colour is that of its mirror reflection in daylight. They and ε are means over polarisations. The film is free-standing and has that mean ε, and the sunlight is AM1.5G. The sphere is far smaller than the wavelength, and a value for a range is a mean over photon energy.", "The lowest plasmon is taken as the first energy at which ε₁ rises through zero with an ε₂ under 2, or under 5 if that zero is sharp. The strongest peak of energy loss can lie far higher. Over 8 eV ε₁ often grazes zero, so the plasmon can be many eV wide, and another zero could have counted. Its energy hasn't been tested against measurement."], "values": {"unscreened_plasma_energy_of_free_electrons_eV": 2.84, "least_unscreened_plasma_energy_over_polarisations_eV": 2.25, "polarisation_of_plasmon_and_onset": "along b", "lowest_plasmon_eV": 15.05, "interband_onset_eV": null, "reflectance_percent": {"450 nm": 47, "550 nm": 48, "633 nm": 50, "650 nm": 51}, "permittivity_at_633_nm": {"ε1": 10, "ε2": 21}, "interband_ε2": {"0.5 eV": 25, "0.75 eV": 15, "1 eV": 14, "1.25 eV": 19, "1.5 eV": 27, "2 eV": 20, "3 eV": 19, "5 eV": 15}, "colour_CIELAB": {"L*": 75, "a*": 0, "b*": 1, "C*": 1}, "sunlight_absorbed_by_an_opaque_piece_percent": 50, "daylight_through_a_10_nm_film_percent": 21, "width_of_hyperbolic_range_eV": 0.0, "absorption_of_a_small_sphere_in_water_um2_per_um3": {"400 to 700 nm": 8.9, "700 to 1350 nm": 2.9}, "mean_interband_ε2_from_800_to_2500_nm": 18}, "structure": {"cell": {"a": 4.551, "b": 6.442, "c": 13.696}, "sites": [["Hf", "2a", 0, 0, 0], ["Hf", "4i", 0, 0, 0.3351], ["Hf", "4j", 0.5, 0, 0.1677], ["Ru", "4h", 0, 0.2518, 0.5], ["Ru", "8l", 0, 0.2495, 0.1666], ["Sb", "2d", 0.5, 0, 0.5]], "relaxed_in": "r²SCAN", "starting_structure": "a guess, made by putting other elements into another crystal's structure, and relaxing or resizing it with learned potentials"}, "ground_state": {"method": "r²SCAN", "program": "dft", "energy_above_hull_meV_per_atom": 25, "magnetic_order": "none"}, "notes_on_the_results": {"notes": ["The free electrons' plasma energy is 2.84 eV (3.0 along a, 3.2 along b and 2.2 along c). The plasmon is given for light polarised along b, where the crystal conducts best. That polarisation's ε₁ first rises through zero at 0.60 eV, but with an ε₂ of 14 that is too damped to count as a plasmon. The lowest zero that is sharp, or has little loss, is the plasmon at 15.05 eV.", "Up to 8 eV, the mean ε₂ of the transitions between bands has a local peak of 27 at 1.6 eV. For light polarised along b, the ε₂ of the transitions between bands is already over 1 at 0.3 eV, the lowest energy that is looked at, so no onset is given. A clear window, in which it stays under 1 just above the plasmon, is looked for only where the plasmon lies under 5 eV.", "At 633 nm, depending on the polarisation, it reflects 51% along a, 47% along b and 52% along c, a contrast of 5 points.", "The absorption of a small sphere of it in water has no strong, clear peak between 0.5 and 5 eV, but rises to 33 μm² per μm³ by 5 eV. The sphere's plasmon needs ε₁ near −3.5 and a small ε₂.", "From 4.37 eV to 5.11 eV, ε₁ is negative for one polarisation and positive for another, and that is the widest of several such stretches. But to count as hyperbolic it has to be larger in size than ε₂ in both, and no such range is 0.05 eV wide. Within that stretch it comes nearest at 4.68 eV, where ε is −0.45 + 15i along a, 1.2 + 17i along b and −1.3 + 17i along c."]}, "run_times": {"this_property": ["r²SCAN single point with independent-particle optics (12 atoms, 320 k-points, 160-point k-mesh for the optics, 238 bands, k·p interpolation between the k-points): 4.1 min on 4 vCPUs (AMD EPYC)."]}}